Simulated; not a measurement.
{"material": "A free film of monoclinic (P2₁/c) ZrO2 with (001) faces, 6 layers of cations thick, at its crystal's own lattice, with 1 × (O replaced by 2 F) on each face of the cell", "series": ["A free film of monoclinic (P2₁/c) ZrO2 with (001) faces, 6 layers of cations thick, at its crystal's own lattice, with both faces ended alike. What changes is the ending.", "A free film of a compound in the phase monoclinic (P2₁/c) with (001) faces, 6 layers of cations thick, at its crystal's own lattice, with 1 × (O replaced by 2 F) on each face of the cell. What changes is the compound.", "A free film of monoclinic (P2₁/c) ZrO2 with (001) faces, 6 layers of cations thick, at its crystal's own lattice, with n × (O replaced by 2 F) on each face of the cell. What changes is the number n.", "A free film of ZrO2 with faces that come from the fluorite cube's {100}, 6 layers of cations thick, at its crystal's own lattice, with 1 × (O replaced by 2 F) on each face of the cell. What changes is the phase and its face."], "method": "Plane-wave PAW DFT in VASP 6.6.1, with static nuclei and a 600 eV cutoff, on a neutral periodic film of Zr12O22F4 with 14 Å of vacuum and a dipole correction. It was cut from the crystal's r²SCAN+rVV10 structure (indexed on a cell of 5.130, 5.234 and 5.291 Å at 90.0°, 99.1° and 90.0°), with a face of 5.130 × 5.234 Å at 90.0°. Energies are on a 2×2 k-mesh that is shifted off Γ. Levels are on a 2×2 one with Γ, which can miss a band's edge, and so are HSE06's energies, as differences from r²SCAN+rVV10's. One-shot HSE06 is HSE06's energy and levels on r²SCAN+rVV10's orbitals, without self-consistency. There is no vibrational energy, substrate or electrode. The learned potential PET-MAD, with an electrostatic term of ours, relaxed 429 arrangements of a face on 1 cut of the crystal, with the inside held, and then 30 whole films. With its steps, r²SCAN+rVV10 relaxed 3 structures, and this is the lowest that keeps the phase. The others ended +0.01 and +0.02 eV from it. No larger cell was searched, and no other phase unless the film fell into it. Every atom was free, with no symmetry. The other functionals' values are single points on that structure and on its crystal's. By our own marks, a film keeps its phase if at most a twentieth of its middle layers' bonds break, as few are new, and as vectors they lie within 0.42 Å of the crystal's on average. A bond that moves by over 1.2 Å counts as broken.", "known_errors": ["We have no measured energy for this sort of ending.", "The crystals' ionisation energies in HSE06, one-shot or self-consistent, against 9 from photoemission on oxides and GaN: 7% off on average (our mark is 10%), and 3 are too large in size; the changes between them are 71% off (mark 50%), and 24 of 27 go the right way. This missed our marks.", "A search with twice the effort, from another seed, found a lower form, by over 0.02 J/m², in 3 of 34 films with an ending or moved ions that keep their phase. The largest gain was 0.09 J/m², or 8% of their mean surface energy.", "The records give the forms so found, but a film with no such start may have missed as much.", "In PBEsol, Quantum ESPRESSO's energies for each area differ from VASP's by 1.1% on average, in 82 of our bare films.", "On average over the 319 of our bare ZrO2 films that had both, one-shot HSE06 differs from self-consistent HSE06 by 0.2% in the energy for each area, +0.05 eV (+0.6%) in the ionisation energy and +0.12 eV (+2.4%) in the gap."], "thickness_at_the_crystal's_density_nm": 1.57, "r²SCAN+rVV10_phase": "Of the 42 bonds that its middle has as cut, it has broken 0, and it has made 0 new. As vectors they lie 0.02 Å from the crystal's. The coordination there is 6.7. So it keeps its phase.", "energies": {"about": "The film's energy over that of its crystal and the gases, for the area of its two faces, so it's their mean. The cell takes up 4 HF and gives off 2 H2O, as free molecules at 0 K.", "surface_energy_J_per_m2": {"r²SCAN+rVV10": 0.079, "r²SCAN": -0.103, "PBEsol": -0.021, "LDA": 0.03, "one-shot HSE06": -0.097, "HSE06": -0.099}, "the_compound's_usual_phase": "monoclinic (P2₁/c)", "the_film's_energy_over_that_phase's_crystal_and_the_gases_meV_per_cation": {"r²SCAN+rVV10": 21.9, "r²SCAN": -28.8, "PBEsol": -5.7, "LDA": 8.2, "one-shot HSE06": -27.0, "HSE06": -27.6}, "coverage": "3.72 × (O replaced by 2 F) per nm²", "energy_of_the_change_from_the_bare_film_eV": {"for": "each (O replaced by 2 F)", "r²SCAN+rVV10": -2.927, "r²SCAN": -2.82, "PBEsol": -2.626, "LDA": -3.033, "one-shot HSE06": -2.635, "HSE06": -2.639, "methods_agree_on_the_sign": "yes"}}, "r²SCAN+rVV10_stress": {"about": "The film's stress beyond its crystal's, as the mean of its two faces. It's positive where a face would shrink, and x is along the cell's first axis.", "surface_stress_N_per_m": {"xx": 1.23, "yy": 0.59, "xy": 1.1}}, "levels_eV": {"the_top's_vacuum_over_the_bottom's": {"r²SCAN+rVV10": 0.0, "r²SCAN": 0.0, "PBEsol": 0.0, "LDA": 0.0, "HSE06": 0.0}, "about_the_edges": "Against the vacuum beside each face. The film's own edges are its last filled and first empty levels, wherever in the film they lie. The crystal's edges are those of the bulk, placed by the mean potential at the middle layers' cations, so they leave out surface states and confinement.", "the_film's_own_edges": {"r²SCAN+rVV10": {"top": {"ionisation_energy": 7.63, "electron_affinity": 3.51}, "bottom": {"ionisation_energy": 7.63, "electron_affinity": 3.52}, "gap": 4.11}, "one-shot HSE06": {"top": {"ionisation_energy": 8.38, "electron_affinity": 3.07}, "bottom": {"ionisation_energy": 8.38, "electron_affinity": 3.07}, "gap": 5.31}, "HSE06": {"top": {"ionisation_energy": 8.37, "electron_affinity": 3.16}, "bottom": {"ionisation_energy": 8.37, "electron_affinity": 3.17}, "gap": 5.2}}, "the_crystal's_edges": {"r²SCAN+rVV10": {"top": {"ionisation_energy": 7.71, "electron_affinity": 3.57}, "bottom": {"ionisation_energy": 7.71, "electron_affinity": 3.57}, "gap": 4.14}, "one-shot HSE06": {"top": {"ionisation_energy": 8.45, "electron_affinity": 3.13}, "bottom": {"ionisation_energy": 8.45, "electron_affinity": 3.13}, "gap": 5.31}, "HSE06": {"top": {"ionisation_energy": 8.45, "electron_affinity": 3.23}, "bottom": {"ionisation_energy": 8.45, "electron_affinity": 3.23}, "gap": 5.22}}, "change_in_the_crystal's_ionisation_energy_from_the_bare_film_as_the_faces'_mean": {"r²SCAN+rVV10": 0.09, "one-shot HSE06": 0.1, "HSE06": 0.12, "methods_agree_on_the_sign": "yes"}}, "r²SCAN+rVV10_structure": {"about": "Coordinations are Hoppe's effective ones, with their weighted bond lengths. An anion's charge is Bader's, with its hydrogens'. A face's anions are those down to 1.2 Å under its outer layer of cations.", "space_group_within_0.05_A": "P-1", "its_cut_leaves_two_like_faces": true, "the_crystal": {"coordination": 6.7, "bond_A": 2.143, "bader_charge_e": 2.67, "anions": ["4 O on 3 cations at 2.10 Å, -1.31 e", "4 O on 4 cations at 2.21 Å, -1.36 e"]}, "layers_of_cations_from_the_top": {"coordination": [5.9, 6.7, 6.7, 6.7, 6.7, 5.9], "bond_A": [2.093, 2.144, 2.143, 2.143, 2.144, 2.093], "bader_charge_e": [2.7, 2.67, 2.67, 2.67, 2.67, 2.7]}, "spacings_between_them_A": [2.608, 2.623, 2.62, 2.623, 2.608], "their_changes_from_the_crystal's_percent": [-0.2, 0.4, 0.3, 0.4, -0.2], "each_face's_anions_and_any_foreign_ones_inside": {"top": ["2 F on 2 cations at 2.15 Å, -0.76 e", "1 O on 2 cations at 1.96 Å, -1.22 e", "1 O on 3 cations at 2.11 Å, -1.31 e"], "bottom": ["2 F on 2 cations at 2.15 Å, -0.76 e", "1 O on 2 cations at 1.96 Å, -1.22 e", "1 O on 3 cations at 2.11 Å, -1.31 e"]}, "cell_A": [[5.13, 0.0, 0.0], [0.0, 5.234, 0.0], [0.0, 0.0, 29.7]], "fractional_positions": {"F": "0.4103 0.2273 0.7645; 0.3491 0.7134 0.7585; 0.8466 0.2873 0.2415; 0.7854 0.7735 0.2355", "O": "0.9353 0.1540 0.7354; 0.8403 0.6601 0.7066; 0.4786 0.2396 0.6794; 0.3896 0.7579 0.6720; 0.0309 0.3369 0.6491; 0.9153 0.8384 0.6168; 0.5638 0.2592 0.5919; 0.4669 0.7424 0.5842; 0.1130 0.1617 0.5601; 0.9990 0.6619 0.5283; 0.6456 0.2423 0.5038; 0.5493 0.7585 0.4963; 0.1959 0.3388 0.4717; 0.0820 0.8390 0.4400; 0.7281 0.2583 0.4158; 0.6313 0.7415 0.4081; 0.2797 0.1623 0.3832; 0.1644 0.6639 0.3509; 0.8057 0.2427 0.3281; 0.7168 0.7611 0.3206; 0.3551 0.3405 0.2934; 0.2603 0.8467 0.2646", "Zr": "0.6102 0.9656 0.7247; 0.1614 0.4354 0.7157; 0.6907 0.5417 0.6398; 0.2569 0.0392 0.6251; 0.7725 0.9588 0.5512; 0.3393 0.4587 0.5371; 0.8555 0.5421 0.4629; 0.4226 0.0420 0.4489; 0.9383 0.9614 0.3750; 0.5045 0.4589 0.3602; 0.0343 0.5654 0.2843; 0.5855 0.0351 0.2753"}}, "run_times": ["a crystal's r²SCAN+rVV10 relaxation in VASP, with steps from PET-MAD (12 atoms): 274 s on 16 vCPUs (AMD EPYC).", "a search of the faces with the learned potential PET-MAD, 5 runs (36 to 38 atoms): 107 to 200 s each on 16 vCPUs (AMD EPYC, Intel Xeon).", "a film's r²SCAN+rVV10 relaxation in VASP, with steps from PET-MAD, 4 runs (36 to 38 atoms): 556 to 1,408 s each on 16 vCPUs (AMD EPYC, Intel Xeon).", "relaxations with the learned potential PET-MAD, 2 runs (36 to 38 atoms): 24 to 32 s each on 8 vCPUs (Intel Xeon).", "a film's single points in VASP, in r²SCAN+rVV10, r²SCAN, PBEsol and the LDA, with Bader's charges by critic2, 2 runs (36 to 38 atoms): 471 to 678 s each on 16 vCPUs (AMD EPYC).", "a film's one-shot HSE06 single point in VASP, after one in r²SCAN+rVV10, 2 runs (36 to 38 atoms): 351 to 405 s each on 16 vCPUs (AMD EPYC).", "a film's HSE06 single point in VASP, after one in r²SCAN+rVV10, 2 runs (36 to 38 atoms): 2,835 to 2,932 s each on 32 vCPUs (AMD EPYC).", "a crystal's single points in VASP, in r²SCAN+rVV10, r²SCAN, PBEsol and the LDA, with Bader's charges by critic2 (12 atoms): 157 s on 8 vCPUs (Intel Xeon).", "a crystal's one-shot HSE06 single point in VASP, after one in r²SCAN+rVV10, 2 runs (12 atoms): 108 to 197 s each on 8 vCPUs (AMD EPYC, Intel Xeon).", "a crystal's HSE06 single point in VASP, after one in r²SCAN+rVV10 (12 atoms): 645 s on 16 vCPUs (Intel Xeon).", "a crystal's single points in VASP, in r²SCAN+rVV10, r²SCAN, PBEsol and the LDA, with Bader's charges by critic2 (12 atoms): 179 s on 16 vCPUs (AMD EPYC).", "a crystal's HSE06 single point in VASP, after one in r²SCAN+rVV10 (12 atoms): 1,148 s on 32 vCPUs (AMD EPYC).", "a molecule's r²SCAN+rVV10 relaxation in VASP, and its single points in the other functionals, 2 runs (2 to 3 atoms): 457 to 496 s each on 16 vCPUs (AMD EPYC)."]}